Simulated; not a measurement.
{"formula": "Ti2IrAl3", "space_group": "P6_3/mmc", "property": "magnetocrystalline anisotropy and orbital moments", "method": {"name": "r²SCAN with spin–orbit coupling, in the projected form, by second variation, summed by tetrahedra", "program": "dft", "known_error": "On 20 ferromagnetic metals in our tests, given their measured structures and orders, it had the measured easy direction for 16 and the anisotropy constant within a factor of two for 10, but another order can reverse its sign. r²SCAN has no unique form for spins that can tilt. On 60 random magnets with small cells, in the DFT code but with smearing, older PAW data and coarser k-meshes, the spin–orbit part in its multicollinear form, which we trust less, differed from the projected form's by a median of 21%, and had the other sign for 6. In the projected form, second variation came within 10% of self-consistent runs for 56 of the 58 of those that had both."}, "notes": ["The anisotropy field is 2K/M, the magnetic hardness is √(K/μ₀M²), and the bound on the energy product is for a coercivity as large as that field.", "With so heavy an element, second variation can be a third off a self-consistent result.", "The anisotropy is for 0 K, and includes the dipolar energy. We haven't tested the orbital moments against measurements.", "The remaining notes are on the crystal's structure and ground state.", "r²SCAN can give a metal moments that are too large, or that the real one lacks, and can choose the wrong order."], "values": {"anisotropy_constant_MJ_per_m3": 2.43, "anisotropy_energy_meV_per_magnetic_atom": 0.71, "easy_axis": "c", "direction_is_clear_of_the_k_point_error": true, "anisotropy_field_T": 21, "magnetic_hardness_parameter": 6.1, "bound_on_the_energy_product_kJ_per_m3": 16, "spin_magnetisation_T": 0.29, "orbital_moments_μB": {"spins along c": {"Ti": -0.022, "Ir": -0.011}, "spins along a": {"Ti": -0.01, "Ir": 0.014}}}, "structure": {"cell": {"a": 5.141, "c": 8.12}, "sites": [["Ti", "4f", "1/3", "2/3", 0.0646], ["Ir", "2a", 0, 0, 0], ["Al", "6h", 0.8314, 0.6628, 0.25]], "relaxed_in": "r²SCAN", "starting_structure": "a calculated one, made by putting other elements into a structure from the Materials Project or the Crystallography Open Database and relaxing it with the learned potential PET-OMat"}, "ground_state": {"method": "r²SCAN", "program": "dft", "energy_above_hull_meV_per_atom": 56, "magnetic_order": "ferromagnetic"}, "notes_on_the_results": {"notes": ["Spin–orbit coupling is added to the collinear state by second variation. In r²SCAN the spin moments within atomic spheres are Ti 0.90, Ir 0.08 μB.", "The easy axis is c. Spins at right angles to it, along a, cost 0.71 meV per magnetic atom more, so K = 2.43 MJ/m³, to within about 0.06 from the k-points and how they are summed.", "In meV per magnetic atom, the energy along a less that along c is made of +0.70 from spin–orbit coupling in second variation with smearing, +0.01 from removing the smearing and +0.00 from the dipolar fields between the atoms (without a sample's shape). Half the change in each element's spin–orbit energy is Ti +0.03, Ir +0.58, Al +0.00. That splits what two elements cause together equally between them, and would add up to the first part if second order were exact.", "Orbital moments are means over a site's atoms, projected on orthogonalised (Löwdin) atomic orbitals, in second variation, and positive where parallel to the atom's spin.", "The dipolar part is summed over the spin density of the run without spin–orbit coupling. It leaves out each atom's field on itself, taking an atom to be all the points that lie nearest to it.", "In its projected form, r²SCAN sees the spin density only along the direction that is being tested, so a tilt of the spins away from that direction has no exchange field.", "The finest k-mesh has 8,640 points. The directions' energies are summed on it by tetrahedra, which have no smearing but converge more slowly with the k-mesh. The density, the spin and orbital moments and the elements' shares have a Gaussian smearing of 0.1 eV. The PAW data and the cutoff, of 627 eV, are the defaults of the DFT code."]}, "run_times": {"this_property": ["r²SCAN single point (12 atoms, 320 k-points, spin-polarised): 29 s on 4 vCPUs (Intel Xeon).", "NumPy and SciPy, dipolar sum over the spin density: 10 s on 4 vCPUs (Intel Xeon).", "r²SCAN single point with force-theorem magnetic anisotropy, continued from the converged state, 2 runs (12 atoms, 320 k-points, spin-polarised): 3.4 min (2,560-point k-mesh for the non-self-consistent bands) and 6.9 min (8,640-point k-mesh for the non-self-consistent bands) on 4 vCPUs (Intel Xeon).", "Together these used 44 vCPU-minutes."]}}